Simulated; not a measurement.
{"series": "A film of a wurtzite-type crystal (0001), 6 cation planes thick, at the polar bulk's lattice, between W(110) electrodes", "what_changes": "the film", "about": "These values are gathered from the members' own records, and the series may have further members that aren't given here. A pair of members is compared in the methods that have both. The methods disagree on it if two put it in opposite orders, each by more than any stated margin, and it's otherwise too close to tell if one is within that margin. Signs are counted likewise. A percentage is null where the mean size is within the margin. Agreement between methods doesn't show that they're right.", "quantities": [{"quantity": "the electron barrier at the top electrode, with the polarisation pointing towards it, with HSE06's band edges, in eV", "methods_and_checks": ["Each is a shorted, periodic stack at 0 K, relaxed in r²SCAN+rVV10 in VASP from one domain, with interfaces that the learned potential PET-MAD proposed. The other methods are single points on that structure. The electrodes are strained onto the film, by amounts and in cells that can differ between members. An alloy is one ordered arrangement. A stack with an electrode of pure Fe, Co or Ni has collinear spin, and any other has no spin, even if it's magnetic. A barrier is the distance from the Fermi level to the film's band edge, extrapolated to its outermost cations along the straight line of the electrostatic potential at its middle's atoms, whose slope is the field. In a polar (001) fluorite that line is fitted with a tail from each face, which falls to 31% a plane, so its field is the one that the middle would have without the faces' distortions. The values with HSE06's edges are r²SCAN+rVV10's, moved by HSE06's shift of the edge in the film's bulk, so for one bulk their changes are r²SCAN+rVV10's own. These ideal interfaces miss our marks against measured ones, which are rough, oxidised and full of defects. Our 52 barriers with HSE06's edges are a mean of 0.6 eV (28%) off, counting three that we couldn't calculate as wholly wrong, and their changes between electrodes 0.47 eV (94%), with 71% of signs right. In GaN the Fermi level always came out too near the valence band, by up to 1.2 eV. In our own tests, HSE06 in the whole stack differed from its edges alone by a mean of 0.15 eV, and by up to 0.7 (25%). An electrode twice as thick moved two stacks' barriers by up to 0.07 eV (3%), and Quantum ESPRESSO matched VASP's PBEsol barriers to a mean of 0.01 eV (under 1%). Faces of nearly the same energy can have very different barriers, and the search can miss a lower one. Between HfO₂, Hf₀.₅Zr₀.₅O₂ and ZrO₂ on one electrode, beyond the usual shift between those films, 30% of the barriers differed by over 0.25 eV (14% of their mean), and the worst by 2.5 eV, which can reverse the change on switching. So such a difference may come from the face that was found, and not from the film or electrode."], "members": [{"member": "AlN", "note": "Its cell has 42 Å², with an electrode strained by up to 2%. It has doubts on the k-mesh.", "HSE06's edges on r²SCAN+rVV10's line-up": 3.06}, {"member": "Al₀.₆₇Sc₀.₃₃N", "note": "Its cell has 83 Å², with an electrode strained by up to 5%. It has doubts on its thinness.", "HSE06's edges on r²SCAN+rVV10's line-up": 1.84}]}, {"quantity": "the electron barrier at the top electrode, with the polarisation pointing towards it, in eV", "methods_and_checks": ["Each is a shorted, periodic stack at 0 K, relaxed in r²SCAN+rVV10 in VASP from one domain, with interfaces that the learned potential PET-MAD proposed. The other methods are single points on that structure. The electrodes are strained onto the film, by amounts and in cells that can differ between members. An alloy is one ordered arrangement. A stack with an electrode of pure Fe, Co or Ni has collinear spin, and any other has no spin, even if it's magnetic. A barrier is the distance from the Fermi level to the film's band edge, extrapolated to its outermost cations along the straight line of the electrostatic potential at its middle's atoms, whose slope is the field. In a polar (001) fluorite that line is fitted with a tail from each face, which falls to 31% a plane, so its field is the one that the middle would have without the faces' distortions. These ideal interfaces miss our marks against measured ones, which are rough, oxidised and full of defects. Our 52 barriers with HSE06's edges are a mean of 0.6 eV (28%) off, counting three that we couldn't calculate as wholly wrong, and their changes between electrodes 0.47 eV (94%), with 71% of signs right. In GaN the Fermi level always came out too near the valence band, by up to 1.2 eV. In our own tests, HSE06 in the whole stack differed from its edges alone by a mean of 0.15 eV, and by up to 0.7 (25%). An electrode twice as thick moved two stacks' barriers by up to 0.07 eV (3%), and Quantum ESPRESSO matched VASP's PBEsol barriers to a mean of 0.01 eV (under 1%). Faces of nearly the same energy can have very different barriers, and the search can miss a lower one. Between HfO₂, Hf₀.₅Zr₀.₅O₂ and ZrO₂ on one electrode, beyond the usual shift between those films, 30% of the barriers differed by over 0.25 eV (14% of their mean), and the worst by 2.5 eV, which can reverse the change on switching. So such a difference may come from the face that was found, and not from the film or electrode."], "members": [{"member": "AlN", "note": "Its cell has 42 Å², with an electrode strained by up to 2%. It has doubts on the k-mesh.", "r²SCAN+rVV10": 2.97, "PBEsol": 2.49, "LDA": 2.57, "RPBE": 2.58, "TASK": 3.75}, {"member": "Al₀.₆₇Sc₀.₃₃N", "note": "Its cell has 83 Å², with an electrode strained by up to 5%. It has doubts on its thinness.", "r²SCAN+rVV10": 1.51, "PBEsol": 1.23, "LDA": 1.18, "RPBE": 1.34, "TASK": 1.88}], "agreement": {"margin": 0.05, "all methods": {"on_each_member's_sign": {"agree": 2, "disagree": 0}, "on_each_pair's_order": {"agree": 1, "disagree": 0}}, "PBEsol against r²SCAN+rVV10": {"on_each_member's_sign": {"agree": 2, "disagree": 0}, "on_each_pair's_order": {"agree": 1, "disagree": 0}, "mean_difference": -0.38, "mean_absolute_difference_as_percent_of_the_mean_size": 17.0, "mean_absolute_difference_in_changes_between_members_as_percent_of_their_mean_size": 13.7}, "LDA against r²SCAN+rVV10": {"on_each_member's_sign": {"agree": 2, "disagree": 0}, "on_each_pair's_order": {"agree": 1, "disagree": 0}, "mean_difference": -0.365, "mean_absolute_difference_as_percent_of_the_mean_size": 16.3, "mean_absolute_difference_in_changes_between_members_as_percent_of_their_mean_size": 4.8}, "RPBE against r²SCAN+rVV10": {"on_each_member's_sign": {"agree": 2, "disagree": 0}, "on_each_pair's_order": {"agree": 1, "disagree": 0}, "mean_difference": -0.28, "mean_absolute_difference_as_percent_of_the_mean_size": 12.5, "mean_absolute_difference_in_changes_between_members_as_percent_of_their_mean_size": 15.1}, "TASK against r²SCAN+rVV10": {"on_each_member's_sign": {"agree": 2, "disagree": 0}, "on_each_pair's_order": {"agree": 1, "disagree": 0}, "mean_difference": 0.575, "mean_absolute_difference_as_percent_of_the_mean_size": 25.7, "mean_absolute_difference_in_changes_between_members_as_percent_of_their_mean_size": 28.1}}}, {"quantity": "the electron barrier at the top electrode, with the polarisation pointing away from it, with HSE06's band edges, in eV", "methods_and_checks": ["Each is a shorted, periodic stack at 0 K, relaxed in r²SCAN+rVV10 in VASP from one domain, with interfaces that the learned potential PET-MAD proposed. The other methods are single points on that structure. The electrodes are strained onto the film, by amounts and in cells that can differ between members. An alloy is one ordered arrangement. A stack with an electrode of pure Fe, Co or Ni has collinear spin, and any other has no spin, even if it's magnetic. A barrier is the distance from the Fermi level to the film's band edge, extrapolated to its outermost cations along the straight line of the electrostatic potential at its middle's atoms, whose slope is the field. In a polar (001) fluorite that line is fitted with a tail from each face, which falls to 31% a plane, so its field is the one that the middle would have without the faces' distortions. The values with HSE06's edges are r²SCAN+rVV10's, moved by HSE06's shift of the edge in the film's bulk, so for one bulk their changes are r²SCAN+rVV10's own. These ideal interfaces miss our marks against measured ones, which are rough, oxidised and full of defects. Our 52 barriers with HSE06's edges are a mean of 0.6 eV (28%) off, counting three that we couldn't calculate as wholly wrong, and their changes between electrodes 0.47 eV (94%), with 71% of signs right. In GaN the Fermi level always came out too near the valence band, by up to 1.2 eV. In our own tests, HSE06 in the whole stack differed from its edges alone by a mean of 0.15 eV, and by up to 0.7 (25%). An electrode twice as thick moved two stacks' barriers by up to 0.07 eV (3%), and Quantum ESPRESSO matched VASP's PBEsol barriers to a mean of 0.01 eV (under 1%). Faces of nearly the same energy can have very different barriers, and the search can miss a lower one. Between HfO₂, Hf₀.₅Zr₀.₅O₂ and ZrO₂ on one electrode, beyond the usual shift between those films, 30% of the barriers differed by over 0.25 eV (14% of their mean), and the worst by 2.5 eV, which can reverse the change on switching. So such a difference may come from the face that was found, and not from the film or electrode."], "members": [{"member": "AlN", "note": "Its cell has 42 Å², with an electrode strained by up to 2%. It has doubts on the k-mesh.", "HSE06's edges on r²SCAN+rVV10's line-up": 2.18}, {"member": "Al₀.₆₇Sc₀.₃₃N", "note": "Its cell has 83 Å², with an electrode strained by up to 5%. It has doubts on its thinness.", "HSE06's edges on r²SCAN+rVV10's line-up": 1.23}]}, {"quantity": "the electron barrier at the top electrode, with the polarisation pointing away from it, in eV", "methods_and_checks": ["Each is a shorted, periodic stack at 0 K, relaxed in r²SCAN+rVV10 in VASP from one domain, with interfaces that the learned potential PET-MAD proposed. The other methods are single points on that structure. The electrodes are strained onto the film, by amounts and in cells that can differ between members. An alloy is one ordered arrangement. A stack with an electrode of pure Fe, Co or Ni has collinear spin, and any other has no spin, even if it's magnetic. A barrier is the distance from the Fermi level to the film's band edge, extrapolated to its outermost cations along the straight line of the electrostatic potential at its middle's atoms, whose slope is the field. In a polar (001) fluorite that line is fitted with a tail from each face, which falls to 31% a plane, so its field is the one that the middle would have without the faces' distortions. These ideal interfaces miss our marks against measured ones, which are rough, oxidised and full of defects. Our 52 barriers with HSE06's edges are a mean of 0.6 eV (28%) off, counting three that we couldn't calculate as wholly wrong, and their changes between electrodes 0.47 eV (94%), with 71% of signs right. In GaN the Fermi level always came out too near the valence band, by up to 1.2 eV. In our own tests, HSE06 in the whole stack differed from its edges alone by a mean of 0.15 eV, and by up to 0.7 (25%). An electrode twice as thick moved two stacks' barriers by up to 0.07 eV (3%), and Quantum ESPRESSO matched VASP's PBEsol barriers to a mean of 0.01 eV (under 1%). Faces of nearly the same energy can have very different barriers, and the search can miss a lower one. Between HfO₂, Hf₀.₅Zr₀.₅O₂ and ZrO₂ on one electrode, beyond the usual shift between those films, 30% of the barriers differed by over 0.25 eV (14% of their mean), and the worst by 2.5 eV, which can reverse the change on switching. So such a difference may come from the face that was found, and not from the film or electrode."], "members": [{"member": "AlN", "note": "Its cell has 42 Å², with an electrode strained by up to 2%. It has doubts on the k-mesh.", "r²SCAN+rVV10": 2.08, "PBEsol": 1.65, "LDA": 1.75, "RPBE": 1.72, "TASK": 2.84}, {"member": "Al₀.₆₇Sc₀.₃₃N", "note": "Its cell has 83 Å², with an electrode strained by up to 5%. It has doubts on its thinness.", "r²SCAN+rVV10": 0.89, "PBEsol": 0.67, "LDA": 0.63, "RPBE": 0.75, "TASK": 1.22}], "agreement": {"margin": 0.05, "all methods": {"on_each_member's_sign": {"agree": 2, "disagree": 0}, "on_each_pair's_order": {"agree": 1, "disagree": 0}}, "PBEsol against r²SCAN+rVV10": {"on_each_member's_sign": {"agree": 2, "disagree": 0}, "on_each_pair's_order": {"agree": 1, "disagree": 0}, "mean_difference": -0.325, "mean_absolute_difference_as_percent_of_the_mean_size": 21.9, "mean_absolute_difference_in_changes_between_members_as_percent_of_their_mean_size": 17.6}, "LDA against r²SCAN+rVV10": {"on_each_member's_sign": {"agree": 2, "disagree": 0}, "on_each_pair's_order": {"agree": 1, "disagree": 0}, "mean_difference": -0.295, "mean_absolute_difference_as_percent_of_the_mean_size": 19.9, "mean_absolute_difference_in_changes_between_members_as_percent_of_their_mean_size": 5.9}, "RPBE against r²SCAN+rVV10": {"on_each_member's_sign": {"agree": 2, "disagree": 0}, "on_each_pair's_order": {"agree": 1, "disagree": 0}, "mean_difference": -0.25, "mean_absolute_difference_as_percent_of_the_mean_size": 16.8, "mean_absolute_difference_in_changes_between_members_as_percent_of_their_mean_size": 18.5}, "TASK against r²SCAN+rVV10": {"on_each_member's_sign": {"agree": 2, "disagree": 0}, "on_each_pair's_order": {"agree": 1, "disagree": 0}, "mean_difference": 0.545, "mean_absolute_difference_as_percent_of_the_mean_size": 36.7, "mean_absolute_difference_in_changes_between_members_as_percent_of_their_mean_size": 36.1}}}, {"quantity": "the upward polarisation in the film's middle, as a share of the bulk's at the same strain, after relaxing from the upward state", "methods_and_checks": ["Each is a shorted, periodic stack at 0 K, relaxed in r²SCAN+rVV10 in VASP from one domain, with interfaces that the learned potential PET-MAD proposed. The other methods are single points on that structure. The electrodes are strained onto the film, by amounts and in cells that can differ between members. An alloy is one ordered arrangement. A stack with an electrode of pure Fe, Co or Ni has collinear spin, and any other has no spin, even if it's magnetic. The barriers' changes on switching also miss our mark. Eight are a mean of 0.7 eV (130%) from measured ones, which is worse than guessing no change. SrRuO₃'s screening length on BaTiO₃ is 2.1 and 3.4 times two measured ones. An electrode twice as thick moved two stacks' changes by 0.05 eV (14 and 10%). Faces of nearly the same energy can have very different barriers, and the search can miss a lower one. Between HfO₂, Hf₀.₅Zr₀.₅O₂ and ZrO₂ on one electrode, beyond the usual shift between those films, 30% of the barriers differed by over 0.25 eV (14% of their mean), and the worst by 2.5 eV, which can reverse the change on switching. So such a difference may come from the face that was found, and not from the film or electrode."], "members": [{"member": "AlN", "note": "Its cell has 42 Å², with an electrode strained by up to 2%. It has doubts on the k-mesh.", "r²SCAN+rVV10": 1.02}, {"member": "Al₀.₆₇Sc₀.₃₃N", "note": "Its cell has 83 Å², with an electrode strained by up to 5%. It has doubts on its thinness.", "r²SCAN+rVV10": 1.04}]}, {"quantity": "the top electrode's electron barrier with the polarisation pointing away from it, less that with it pointing towards it, in eV", "methods_and_checks": ["Each is a shorted, periodic stack at 0 K, relaxed in r²SCAN+rVV10 in VASP from one domain, with interfaces that the learned potential PET-MAD proposed. The other methods are single points on that structure. The electrodes are strained onto the film, by amounts and in cells that can differ between members. An alloy is one ordered arrangement. A stack with an electrode of pure Fe, Co or Ni has collinear spin, and any other has no spin, even if it's magnetic. A barrier is the distance from the Fermi level to the film's band edge, extrapolated to its outermost cations along the straight line of the electrostatic potential at its middle's atoms, whose slope is the field. In a polar (001) fluorite that line is fitted with a tail from each face, which falls to 31% a plane, so its field is the one that the middle would have without the faces' distortions. A cubic electrode on a perovskite starts from one registry in both polarities, and otherwise each polarity has its own lowest interfaces. A change in their bonding can outweigh the imperfect screening, and reverse the sign. The barriers' changes on switching also miss our mark. Eight are a mean of 0.7 eV (130%) from measured ones, which is worse than guessing no change. SrRuO₃'s screening length on BaTiO₃ is 2.1 and 3.4 times two measured ones. An electrode twice as thick moved two stacks' changes by 0.05 eV (14 and 10%). Faces of nearly the same energy can have very different barriers, and the search can miss a lower one. Between HfO₂, Hf₀.₅Zr₀.₅O₂ and ZrO₂ on one electrode, beyond the usual shift between those films, 30% of the barriers differed by over 0.25 eV (14% of their mean), and the worst by 2.5 eV, which can reverse the change on switching. So such a difference may come from the face that was found, and not from the film or electrode."]}, {"quantity": "the top electrode's effective screening length, in Å", "methods_and_checks": ["Each is a shorted, periodic stack at 0 K, relaxed in r²SCAN+rVV10 in VASP from one domain, with interfaces that the learned potential PET-MAD proposed. The other methods are single points on that structure. The electrodes are strained onto the film, by amounts and in cells that can differ between members. An alloy is one ordered arrangement. A stack with an electrode of pure Fe, Co or Ni has collinear spin, and any other has no spin, even if it's magnetic. A barrier is the distance from the Fermi level to the film's band edge, extrapolated to its outermost cations along the straight line of the electrostatic potential at its middle's atoms, whose slope is the field. In a polar (001) fluorite that line is fitted with a tail from each face, which falls to 31% a plane, so its field is the one that the middle would have without the faces' distortions. The effective screening length is ε₀ times the barrier's change on switching, over the displacement field's. A cubic electrode on a perovskite starts from one registry in both polarities, and otherwise each polarity has its own lowest interfaces. A change in their bonding can outweigh the imperfect screening, and reverse the sign. The barriers' changes on switching also miss our mark. Eight are a mean of 0.7 eV (130%) from measured ones, which is worse than guessing no change. SrRuO₃'s screening length on BaTiO₃ is 2.1 and 3.4 times two measured ones. An electrode twice as thick moved two stacks' changes by 0.05 eV (14 and 10%). Faces of nearly the same energy can have very different barriers, and the search can miss a lower one. Between HfO₂, Hf₀.₅Zr₀.₅O₂ and ZrO₂ on one electrode, beyond the usual shift between those films, 30% of the barriers differed by over 0.25 eV (14% of their mean), and the worst by 2.5 eV, which can reverse the change on switching. So such a difference may come from the face that was found, and not from the film or electrode."]}, {"quantity": "the field along the polarisation, in MV/cm", "methods_and_checks": ["Each is a shorted, periodic stack at 0 K, relaxed in r²SCAN+rVV10 in VASP from one domain, with interfaces that the learned potential PET-MAD proposed. The other methods are single points on that structure. The electrodes are strained onto the film, by amounts and in cells that can differ between members. An alloy is one ordered arrangement. A stack with an electrode of pure Fe, Co or Ni has collinear spin, and any other has no spin, even if it's magnetic. A barrier is the distance from the Fermi level to the film's band edge, extrapolated to its outermost cations along the straight line of the electrostatic potential at its middle's atoms, whose slope is the field. In a polar (001) fluorite that line is fitted with a tail from each face, which falls to 31% a plane, so its field is the one that the middle would have without the faces' distortions. A cubic electrode on a perovskite starts from one registry in both polarities, and otherwise each polarity has its own lowest interfaces. A change in their bonding can outweigh the imperfect screening, and reverse the sign. The barriers' changes on switching also miss our mark. Eight are a mean of 0.7 eV (130%) from measured ones, which is worse than guessing no change. SrRuO₃'s screening length on BaTiO₃ is 2.1 and 3.4 times two measured ones. An electrode twice as thick moved two stacks' changes by 0.05 eV (14 and 10%). Faces of nearly the same energy can have very different barriers, and the search can miss a lower one. Between HfO₂, Hf₀.₅Zr₀.₅O₂ and ZrO₂ on one electrode, beyond the usual shift between those films, 30% of the barriers differed by over 0.25 eV (14% of their mean), and the worst by 2.5 eV, which can reverse the change on switching. So such a difference may come from the face that was found, and not from the film or electrode."]}]}